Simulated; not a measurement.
{"formula": "La2Ni3CuGa4", "space_group": "P-4m2", "property": "Bader charges", "method": {"name": "r²SCAN, with Bader's analysis of the density", "program": "our DFT code", "known_error": "In our tests on over 100 crystals, our DFT code's and VASP's mean charges of an element differed by 0.01 e in the median, and by about 0.3 e at most, in perchlorates, where our DFT code's match a calculation with all the electrons."}, "notes": ["Sites are numbered by element in the order of the structure's list, and are given only where an element's atoms differ by 0.05 e or more.", "A Bader charge is not an oxidation state: in a salt it's usually smaller, and in an alloy it also counts how the atoms share the space.", "Our own script averages the atoms' charges, and gives any maximum of the density on a bond between two like atoms of a non-metal or metalloid to those atoms.", "Electrons between the atoms, as in an electride, count as an atom's unless the density has a maximum there."], "structure": {"cell": {"a": 4.26, "c": 9.684}, "sites": [["La", "2g", 0, 0.5, 0.2481], ["Ni", "1a", 0, 0, 0], ["Ni", "2g", 0, 0.5, 0.6269], ["Cu", "1b", 0.5, 0.5, 0], ["Ga", "1c", 0.5, 0.5, 0.5], ["Ga", "1d", 0, 0, 0.5], ["Ga", "2g", 0, 0.5, 0.8761]], "relaxed_in": "r²SCAN", "starting_structure": "a calculated one from the Alexandria database"}, "values": {"mean_charges_e": {"La": 1.52, "Ni": -0.65, "Cu": -0.41, "Ga": -0.17}, "charges_of_unlike_sites_e": {"Ni1": -0.52, "Ni2": -0.72, "Ga1": -0.11, "Ga2": -0.11, "Ga3": -0.23}, "mean_basin_volumes_Å3": {"La": 21.2, "Ni": 16.6, "Cu": 15.6, "Ga": 17.0}}, "ground_state": {"method": "r²SCAN", "program": "our DFT code", "energy_above_hull_meV_per_atom": 20, "magnetic_order": "none"}, "run_times": {"this_property": ["Our DFT code, r²SCAN single point with Bader charges (10 atoms, 486 k-points): 54 s on 4 vCPUs (AMD EPYC)."]}}